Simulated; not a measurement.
{"formula": "PdCuAg2", "space_group": "P4/mmm", "property": "relaxed structure and formation energy", "method": {"name": "r²SCAN", "program": "dft", "known_error": "On alloys and other crystals with few anions or none in our tests, it missed measured formation enthalpies by 0.05 eV per atom and volumes by 1.5% on average. Its competing phases and elements may have used any of our builds. Put on one zero, their energies agreed within 0.13 meV per atom in nine of ten, but about one magnetic run in fifty ended in another state."}, "notes": ["A learned potential took the relaxation's first steps, and DFT finished it. No distortion of lower symmetry was looked for, except any that an order of spins or orbitals brings, so the crystal may be unstable against one.", "The hull is built from a list of measured and predicted phases of these elements, in the same method. Most of those were relaxed by a learned potential and then loosely by DFT, which in a few left the potential's cell as it was.", "In our tests the cohesive energies of 22 transition metals missed by 0.4 eV per atom on average, and a compound carries its elements' errors in proportion.", "The states at the Fermi level are averaged over about 0.1 eV.", "The formation energy is relative to fcc Pd (ferromagnetic in r²SCAN, unlike the real metal; the moments lower that metal by about 10 meV per Pd atom), fcc Cu and fcc Ag.", "Our list of phases has no other structure of this formula, so none was compared."], "structure": {"cell": {"a": 3.9, "c": 4.01}, "sites": [["Pd", "1a", 0, 0, 0], ["Cu", "1c", 0.5, 0.5, 0], ["Ag", "2e", 0, 0.5, 0.5]], "relaxed_in": "r²SCAN", "before_relaxation": {"source": "a calculated one from the Alexandria database", "space_group": "P4/mmm", "cell": {"a": 3.951, "c": 4.068}, "sites": [["Pd", "1a", 0, 0, 0], ["Cu", "1c", 0.5, 0.5, 0], ["Ag", "2e", 0, 0.5, 0.5]]}}, "values": {"formation_energy_eV_per_atom": -0.014, "energy_above_hull_meV_per_atom": 70, "cohesive_energy_eV_per_atom": 3.45, "band_gap_eV": 0.0, "states_at_fermi_level_per_eV_per_atom": 0.33, "unenhanced_sommerfeld_coefficient_mJ_per_K2_per_mol_of_atoms": 0.77, "density_g_per_cm3": 10.5, "volume_Å3_per_atom": 15.25, "magnetic_order": "none", "dimensions_of_bonding": 3, "is_polar": false, "nearest_neighbours_Å": {"Ag–Ag": 2.76, "Pd–Cu": 2.76}, "neighbours": {"Pd": "4 Cu at 2.76 Å and 8 Ag at 2.80 Å [cuboctahedron]", "Cu": "4 Pd at 2.76 Å and 8 Ag at 2.80 Å [cuboctahedron]", "Ag": "4 Ag at 2.76 Å, 4 Pd at 2.80 Å and 4 Cu at 2.80 Å [cuboctahedron]"}, "shortest_distances_of_other_pairs_Å": {"Pd–Pd": 3.9, "Cu–Cu": 3.9}, "lowest_mixture_of_other_formulas": [{"formula": "PdAg3", "space_group": "P4/mmm", "share_of_atoms": 0.667, "formation_energy_eV_per_atom": -0.075, "structure_is_by_analogy": true}, {"formula": "PdCu3", "space_group": "P4/mmm", "share_of_atoms": 0.333, "formation_energy_eV_per_atom": -0.102, "structure_is_from": "the Materials Project"}], "energy_above_that_mixture_meV_per_atom": 70}, "notes_on_the_results": {"notes": ["No lower state came from starting with parallel spins."]}, "run_times": {"relaxation_and_ground_state": ["The learned potential PET-MAD, first guess at the structure, which DFT may not use (4 atoms): 16 s on 4 vCPUs (Intel Xeon).", "r²SCAN single point, 4 runs (4 atoms): from 5 s (500 k-points, light settings) to 9 s (500 k-points, spin-polarised, light settings) on 4 vCPUs (Intel Xeon), summing to 30 s.", "r²SCAN relaxation (4 atoms, 588 k-points, 5 steps): 12 s on 4 vCPUs (Intel Xeon).", "r²SCAN relaxation (4 atoms, 3,528 k-points, 6 steps): 6 s on 16 vCPUs (AMD EPYC).", "r²SCAN single point with band energies (4 atoms, 686 k-points, bands at 307 k-points): 22 s on 4 vCPUs (Intel Xeon).", "Together these used 6.9 vCPU-minutes."]}}